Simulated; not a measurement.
{"formula": "BaSn2O3", "space_group": "C2/c", "property": "lattice thermal conductivity", "of": {"temperature_K": 600}, "method": {"name": "the phonons' Boltzmann equation by relaxation times, with three-phonon and isotope scattering, and wave-like tunnelling between branches, on forces from r²SCAN", "program": "The DFT code and phono3py 4.13, with our own scripts for the force constants", "known_error": "In our tests near 300 K, some in PBEsol, crystals that were too anharmonic for this method or had imaginary modes came out at 0.3 to 4 times the measured value."}, "notes": ["The crystal is taken as perfectly ordered, and any mixing of its elements on one kind of site, as in a solid solution, would usually lower the conductivity, and greatly if their masses differ widely.", "An element's sites are numbered in the order in which the structure lists them.", "Wavevectors q are in the reciprocal axes of the conventional cell. After ≡ comes the shortest equivalent one.", "The values leave out spin–orbit coupling.", "The remaining notes are on the crystal's structure and ground state.", "The gap in r²SCAN is typically 20 to 30% too narrow, by our tests."], "caution": "Some of these results are doubtful; see the notes after them.", "structure": {"cell": {"a": 5.69, "b": 10.822, "c": 8.15, "beta": 90.79}, "sites": [["Ba", "4e", 0, 0.0126, 0.25], ["Sn", "8f", 0.0063, 0.3238, 0.5065], ["O", "4e", 0, 0.6283, 0.25], ["O", "8f", 0.1341, 0.1419, 0.5191]], "relaxed_in": "r²SCAN", "starting_structure": "a calculated one from the Open Quantum Materials Database"}, "values": {"conductivity_W_per_m_K": null}, "ground_state": {"method": "r²SCAN", "program": "dft", "energy_above_hull_meV_per_atom": 83, "magnetic_order": "none"}, "notes_on_the_results": {"notes": ["The conductivity isn't settled, since the fitted force constants give imaginary phonons, among them one of 19i cm⁻¹ at the zone-boundary point q = (1, 0, 0) ≡ (0, 1, 0) (in the Brillouin zone of C2/c), moving the atoms mostly along a, with 40% of its kinetic energy on O (36% on O1), 37% on Ba and 23% on Sn, so the crystal may be unstable at 0 K in this method, though the error from the fit or the k-points can be as large in a soft mode.", "With the imaginary modes simply left out, phono3py gives 0.57 W/(m K) at 600 K, as a mean over directions, with principal values from 0.44 to 0.79. That is by relaxation times and tunnelling, and without four-phonon scattering. It may be far off, and counts as no value. In our test in DFT, five real crystals with modes of up to 110i cm⁻¹ came out at 0.3 to 1.9 times their measured conductivities.", "Its harmonic spectrum, by frozen waves, leaves it unsettled whether any mode is imaginary. The lowest came out at 12i cm⁻¹ at the zone-boundary point q = (1, 0, 0) ≡ (0, 1, 0).", "The remaining notes are on the crystal's structure and ground state.", "The crystal's relaxation began in space group P-1 with 12 atoms in the primitive cell, and ended within 0.03 Å of the higher symmetry of space group C2/c."]}, "run_times": {"this_property": ["Drawing of randomly displaced supercells: 1 s on 4 vCPUs (Intel Xeon).", "r²SCAN single point, 104 runs: from 8 s (48 atoms, 6 k-points) to 32 s (60 atoms, 2×2×2 k-mesh) on 16 vCPUs, summing to 26 min.", "r²SCAN single point, 18 runs (36 atoms): from 21 s to 31 s (both of those: 9 k-points) on 4 vCPUs (AMD EPYC), summing to 7.4 min.", "r²SCAN DFPT permittivity and Born charges with their ground state (12 atoms, 75 k-points, further k-points of its own for the field's response): 46 s on 16 vCPUs (AMD EPYC).", "phono3py, harmonic phonons, after a fit of force constants to given forces (12 atoms, 770 q-points): 41 s on 16 vCPUs (AMD EPYC).", "phono3py, phonon Boltzmann transport by relaxation times with three-phonon scattering, after a fit of force constants to given forces (12 atoms, 770 q-points): 2.8 min on 16 vCPUs (AMD EPYC).", "Together these used 8.5 vCPU-hours."]}}